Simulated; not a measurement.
{"subject": "Diffusion of Cu as an interstitial along the (10-11) twin boundary of TaN (WC type)", "series": ["Interstitials diffusing along the (10-11) twin boundary of TaN (WC type), in which the moving element changes", "Diffusion of Cu as an interstitial along grain boundaries of TaN (WC type), in which the boundary changes"], "method": "Plane-wave PAW r²SCAN, at a cutoff of 510 eV, with no spin–orbit coupling, zero-point energy, tunnelling or entropy. The periodic cell has 256 sites and one defect, 9.7 Å from its images. Its size is fixed, as are the atoms at its second boundary, 15.5 Å away. The perfect crystal's cell has 128 sites, and meshes that are about as dense. The perfect crystal's lowest form was also relaxed in r²SCAN in a cell of 432 sites. That changes its lowest energy by -0.13 eV in r²SCAN, and the segregation energies count from there. PBEsol and RPBE take r²SCAN's change. The perfect crystal's barriers are still the smaller cell's. A learned potential proposed the defect's forms and the hops between them, some of several atoms at once, within about 4.5 Å of the boundary. An optimiser of ours then relaxed on r²SCAN's forces the forms that might be lowest, and the forms and saddles of the lowest routes, aiming at 0.03 eV/Å, on 4 k-points and with a Gaussian smearing of 0.25 eV. Those runs had no spin. Hops in which atoms pass from site to site in a ring round the cell were left out. Each relaxed hop was traced from end to end, in steps that move no atom by more than about 1 Å, so a short one may have no points but its ends and its top. No frequencies were calculated. Each energy is a single point on 21 k-points, with a search for lower electronic states, extrapolated from a smearing of 0.15 eV. There the program solves a few k-points and interpolates to the rest, and the search's trials take a coarser mesh. The other methods are such single points on r²SCAN's deciding structures, on 21 k-points, scaled to their own volume of TaN: PBEsol (480 eV, lengths × 0.9954) and RPBE (480 eV, lengths × 1.0098). Lengths, charges and moments are r²SCAN's. A route is a chain of hops that carries Cu on without end, at least partly along the named direction, and its migration barrier is its highest point over that defect's lowest form. Each migration barrier counts from the lowest state in its own cell, so where the boundary binds the mover it can have a higher one than the crystal and still carry more.", "known_errors": "In random cases without a gap, a second search, twice as hard and on another potential, changed the easiest direction's value by 0.03 eV on average (2% of the mean value), and by over 0.1 eV in 4 of 32, and the other direction's by 0.02 eV on average (1% of the mean value), and by over 0.1 eV in 3 of 32. In tests, mostly of metals' grain boundaries, a new search in a cell of about twice the area changed the easiest direction's value by 0.15 eV on average (8% of the mean value), and by over 0.1 eV in 7 of 12, and the other direction's by 0.13 eV on average (6% of the mean value), and by over 0.1 eV in 3 of 11. One ordered boundary or interface at 0 K isn't a real one, which is more disordered and has many routes. ", "lab_check": "Too few measurements could be compared to pass or fail our migration barriers in conducting compounds. The mean error of r²SCAN was 1.56 eV for 3 loosely measured activation energies of guests in films of TiN (205% of their size, with all of ours too high). Such measurements disagree widely, and a film may have open gaps between its grains.", "clean_boundary": {"method": "r²SCAN", "crystal": "WC type", "disorientation_deg": 82.79, "energy_J_m2": 1.628, "excess_volume_A": 0.28, "work_of_separation_J_m2": 4.86, "roomiest_hole_radius_A": 2.07, "roomiest_hole_radius_in_the_bulk_A": 1.84, "repeat_in_coincidence_cells": 1, "found_by": "A search of 859 trials on interatomic potentials, ranked by the learned PET-MAD, varied the grains' slide, the boundary's number of atoms and its repeat, at the crystal's composition. r²SCAN relaxed the lowest candidates, and this is the lowest of those that ended soundly, or the simplest that ties with it."}, "doubts": ["Some of these results are doubtful; see the notes after them."], "in_the_perfect_crystal": [{"defect": "Cu as an interstitial", "searched": {"PET-MAD": {"starts": 27, "forms": 5, "paths": 44}, "r²SCAN": {"forms": 2, "paths": 1}}, "forms": [{"form": "A", "Cu": {"neighbours_A": {"N": [1.86, 1.86, 1.86], "Ta": [2.35, 2.36, 2.36, 2.36, 2.36, 2.36]}, "next_atom_beyond_those_A": 3.36, "Voronoi_volume_A3": 8.2, "Bader_charge_e": -0.23}, "over_the_lowest_form_eV": {"r²SCAN": 0.0}}, {"form": "B", "Cu": {"neighbours_A": {"N": [1.79]}, "next_atom_beyond_those_A": 2.33, "Voronoi_volume_A3": 11.1, "Bader_charge_e": -0.64}, "antisites": ["Cu on N"], "atoms_between_sites": ["N"], "host_atoms_well_off_their_sites": 1, "over_the_lowest_form_eV": {"r²SCAN": 2.49}}], "main_hops": [{"hop": 1, "between_forms": ["A", "B"], "atoms_that_move_A": [["N", 1.85], ["Cu", 1.76]], "Cu_at_the_top": {"neighbours_A": {"N": [1.82]}, "next_atom_beyond_those_A": 2.22, "Voronoi_volume_A3": 10.5, "Bader_charge_e": -0.43}, "top_over_its_two_ends_eV": {"r²SCAN": [4.32, 1.83]}, "top_over_the_lowest_form_eV": {"r²SCAN": 4.32}}], "lowest_route_in_any_direction": {"hops_in_a_repeat": 2, "repeat_A": 2.93, "highest_hop": 1, "migration_barrier_eV": {"r²SCAN": 4.32, "PBEsol": 4.2, "RPBE": 3.78}}}], "at_the_boundary": [{"defect": "Cu as an interstitial", "searched": {"PET-MAD": {"starts": 98, "forms": 16, "paths": 333}, "r²SCAN": {"forms": 3, "paths": 4, "further_tops_looked_at": 5}}, "forms": [{"form": "A", "Cu": {"height_A": 0.63, "neighbours_A": {"N": [1.92, 1.93]}, "next_atom_beyond_those_A": 2.34, "Voronoi_volume_A3": 9.7, "Bader_charge_e": -0.41}, "over_the_lowest_form_eV": {"r²SCAN": 0.0}}, {"form": "B", "Cu": {"height_A": 0.66, "neighbours_A": {"N": [1.84, 1.84]}, "next_atom_beyond_those_A": 2.24, "Voronoi_volume_A3": 9.6, "Bader_charge_e": -0.11}, "over_the_lowest_form_eV": {"r²SCAN": 0.11}}], "main_hops": [{"hop": 1, "between_forms": ["A", "B"], "atoms_that_move_A": [["Cu", 1.82]], "Cu_at_the_top": {"height_A": 0.18, "neighbours_A": {"N": [2.18, 2.18, 2.46, 2.46], "Ta": [2.23, 2.23, 2.34, 2.34]}, "next_atom_beyond_those_A": 2.84, "Voronoi_volume_A3": 10.4, "Bader_charge_e": -0.28}, "top_over_its_two_ends_eV": {"r²SCAN": [1.78, 1.67]}, "top_over_the_lowest_form_eV": {"r²SCAN": 1.78}}, {"hop": 2, "between_forms": ["B", "B"], "atoms_that_move_A": [["Cu", 2.94]], "Cu_at_the_top": {"height_A": 1.43, "neighbours_A": {"N": [1.9, 2.03, 2.08], "Ta": [2.16, 2.31]}, "next_atom_beyond_those_A": 2.68, "Voronoi_volume_A3": 11.3, "Bader_charge_e": -0.02}, "top_over_its_two_ends_eV": {"r²SCAN": [2.77, 2.77]}, "top_over_the_lowest_form_eV": {"r²SCAN": 2.88}}, {"hop": 3, "between_forms": ["B", "A"], "atoms_that_move_A": [["Cu", 3.22]], "Cu_at_the_top": {"height_A": 0.38, "neighbours_A": {"N": [1.69, 1.88]}, "next_atom_beyond_those_A": 2.16, "Voronoi_volume_A3": 10.1, "Bader_charge_e": 0.23}, "top_over_its_two_ends_eV": {"r²SCAN": [3.77, 3.87]}, "top_over_the_lowest_form_eV": {"r²SCAN": 3.87}}], "lowest_route_along_[1-210]": {"hops_in_a_repeat": 1, "repeat_A": {"[1-210]": 2.94, "[10-1-2]": 0.0}, "highest_hop": 2, "migration_barrier_eV": {"r²SCAN": 2.88, "PBEsol": 2.9, "RPBE": 2.58}}, "lowest_route_along_[10-1-2]": {"hops_in_a_repeat": 2, "repeat_A": {"[1-210]": 1.47, "[10-1-2]": 3.85}, "highest_hop": 3, "migration_barrier_eV": {"r²SCAN": 3.87, "PBEsol": 3.9, "RPBE": 3.63}}}], "result": {"in the perfect crystal": {"migration_barrier_eV": {"r²SCAN": 4.32, "PBEsol": 4.2, "RPBE": 3.78}}, "along [1-210]": {"migration_barrier_eV": {"r²SCAN": 2.88, "PBEsol": 2.9, "RPBE": 2.58}}, "along [10-1-2]": {"migration_barrier_eV": {"r²SCAN": 3.87, "PBEsol": 3.9, "RPBE": 3.63}}, "segregation_energy_eV_negative_if_bound": {"r²SCAN": -2.9, "PBEsol": -2.76, "RPBE": -2.75}, "easiest_top_over_the_lowest_state_in_the_perfect_crystal_eV": {"r²SCAN": -0.02, "PBEsol": 0.13, "RPBE": -0.17}, "easiest_direction_less_the_perfect_crystal_eV": {"r²SCAN": -1.44, "PBEsol": -1.3, "RPBE": -1.2}, "agreement": "The methods agree on the sign. In r²SCAN, PBEsol and RPBE the migration barrier is lower along the boundary. They span 0.24 eV, or 17% of the largest.", "with_the_segregation_energy_counted": {"about": "That difference plus the segregation energy is the change in the activation energy of the flux that this defect carries, while it's dilute and in equilibrium with the perfect crystal. A strongly bound one soon fills its sites, and then gains less. Another defect may carry more.", "easiest_direction_less_the_perfect_crystal_eV": {"r²SCAN": -4.34, "PBEsol": -4.07, "RPBE": -3.95}, "agreement": "The methods agree on the sign. In r²SCAN, PBEsol and RPBE that flux has a lower activation energy along the boundary. They span 0.39 eV, or 9% of the largest."}, "log10_rates": {"about": "The common logarithm of (kT/h) exp(−E/kT), per second, with that migration barrier as E. The prefactor is assumed, and entropies and correlation are left out, so it may be off by a few powers of ten. It's for a defect that is already there.", "at_100_C": {"easiest direction": {"r²SCAN": -26.0, "PBEsol": -26.3, "RPBE": -22.0, "spread": 4.3}, "perfect crystal": {"r²SCAN": -45.5, "PBEsol": -43.8, "RPBE": -38.2, "spread": 7.3}}, "at_400_C": {"easiest direction": {"r²SCAN": -8.4, "PBEsol": -8.6, "RPBE": -6.2, "spread": 2.4}, "perfect crystal": {"r²SCAN": -19.2, "PBEsol": -18.3, "RPBE": -15.2, "spread": 4.0}}}}, "structures": {"of": "Cu as an interstitial, at the boundary, relaxed in r²SCAN", "cell_A": [[5.873, 7.6913, 0.0], [-5.873, 7.6913, 0.0], [0.0, 0.0, 31.0727]], "boundary_at_z_A": 15.54, "symbols": "Ta N Ta N Ta N Ta N Ta N Ta N Ta N Ta N Ta N Ta N Ta N Ta N Ta N Ta N Ta N Ta N Ta N Ta N Ta N Ta N Ta N Ta N Ta N Ta N Ta N Ta N Ta N Ta N Ta N Ta N Ta N Ta N Ta N Ta N Ta N Ta N Ta N Ta N Ta N Ta N Ta N Ta N Ta N Ta N Ta N Ta N Ta N Ta N Ta N Ta N Ta N Ta N Ta N Ta N Ta N Ta N Ta N Ta N Ta N Ta N Ta N Ta N Ta N Ta N Ta N Ta N Ta N Ta N Ta N Ta N Ta N Ta N Ta N Ta N Ta N Ta N Ta N Ta N Ta N Ta N Ta N Ta N Ta N Ta N Ta N Ta N Ta N Ta N Ta N Ta N Ta N Ta N Ta N Ta N Ta N Ta N Ta N Ta N Ta N Ta N Ta N Ta N Ta N Ta N Ta N Ta N Ta N Ta N Ta N Ta N Ta N Ta N Ta N Ta N Ta N Ta N Ta N Ta N Ta N Ta N Ta N Ta N Ta N Ta N Ta N Ta N Ta N Ta N Cu", "lowest_form_A": [[2.2, 0.92, 1.12], [-0.73, 3.06, 1.44], [-0.73, 2.7, 30.06], [2.2, 0.39, 30.19], [0.73, 4.76, 1.12], [-2.2, 6.9, 1.44], [-2.2, 6.55, 30.06], [0.73, 4.24, 30.19], [-0.73, 8.61, 1.12], [-3.67, 10.75, 1.44], [-3.67, 10.39, 30.06], [-0.73, 8.08, 30.19], [3.67, 4.76, 1.12], [0.73, 6.9, 1.44], [0.73, 6.55, 30.06], [3.67, 4.24, 30.19], [2.2, 8.61, 1.12], [-0.73, 10.75, 1.44], [-0.73, 10.39, 30.06], [2.2, 8.08, 30.19], [0.73, 12.45, 1.12], [-2.2, 14.59, 1.44], [-2.2, 14.24, 30.06], [0.73, 11.93, 30.19], [5.14, 8.61, 1.12], [2.2, 10.75, 1.44], [2.2, 10.39, 30.06], [5.14, 8.08, 30.19], [3.67, 12.45, 1.12], [0.73, 14.59, 1.44], [0.73, 14.24, 30.06], [3.67, 11.93, 30.19], [0.73, 2.59, 3.01], [2.2, 0.95, 3.36], [0.73, 0.43, 4.93], [0.73, 2.64, 5.25], [-0.73, 2.12, 6.83], [0.73, 0.48, 7.15], [0.73, 3.8, 8.74], [-0.73, 2.16, 9.06], [0.73, 1.64, 10.64], [2.21, -0.0, 10.95], [-0.74, 3.34, 12.55], [0.73, 1.68, 12.85], [2.27, 1.12, 14.38], [-0.76, 3.47, 14.64], [-0.88, 3.02, 16.66], [2.27, 0.72, 17.09], [0.74, 1.23, 18.65], [-0.74, 2.9, 18.92], [0.74, 3.41, 20.5], [0.74, 1.2, 20.83], [2.2, 1.72, 22.41], [0.74, 3.36, 22.72], [0.74, 0.04, 24.31], [2.2, 1.68, 24.63], [0.73, 2.2, 26.21], [-0.73, 3.84, 26.53], [2.2, 0.51, 28.12], [0.73, 2.16, 28.45], [-0.73, 6.44, 3.01], [0.73, 4.8, 3.36], [-0.73, 4.28, 4.93], [-0.73, 6.48, 5.25], [-2.2, 5.96, 6.83], [-0.73, 4.32, 7.15], [-0.73, 7.65, 8.74], [-2.2, 6.01, 9.06], [-0.73, 5.48, 10.64], [0.73, 3.85, 10.96], [-2.19, 7.17, 12.54], [-0.73, 5.53, 12.89], [0.73, 4.99, 14.51], [-2.19, 7.3, 14.64], [-2.19, 6.77, 16.66], [0.74, 4.65, 16.98], [-0.73, 5.11, 18.58], [-2.2, 6.73, 18.93], [-0.73, 7.25, 20.5], [-0.73, 5.05, 20.82], [0.74, 5.57, 22.41], [-0.73, 7.21, 22.72], [-0.73, 3.88, 24.31], [0.74, 5.53, 24.63], [-0.73, 6.05, 26.21], [-2.2, 7.69, 26.53], [0.73, 4.36, 28.12], [-0.73, 6.0, 28.45], [-2.2, 10.28, 3.01], [-0.73, 8.64, 3.36], [-2.2, 8.12, 4.93], [-2.2, 10.33, 5.25], [-3.67, 9.81, 6.83], [-2.2, 8.17, 7.15], [-2.2, 11.49, 8.74], [-3.67, 9.85, 9.06], [-2.2, 9.33, 10.64], [-0.73, 7.69, 10.96], [-3.67, 11.04, 12.55], [-2.18, 9.38, 12.86], [-0.72, 8.84, 14.5], [-3.64, 11.17, 14.64], [-3.53, 10.71, 16.66], [-0.73, 8.47, 17.0], [-2.19, 8.94, 18.59], [-3.66, 10.59, 18.92], [-2.2, 11.1, 20.5], [-2.2, 8.89, 20.82], [-0.73, 9.41, 22.41], [-2.2, 11.06, 22.72], [-2.2, 7.73, 24.31], [-0.73, 9.37, 24.63], [-2.2, 9.9, 26.21], [-3.67, 11.53, 26.53], [-0.73, 8.2, 28.12], [-2.2, 9.85, 28.45], [2.2, 6.44, 3.01], [3.67, 4.8, 3.36], [2.2, 4.28, 4.93], [2.2, 6.48, 5.25], [0.73, 5.96, 6.83], [2.2, 4.32, 7.15], [2.2, 7.65, 8.74], [0.73, 6.01, 9.06], [2.2, 5.48, 10.64], [3.67, 3.85, 10.96], [0.73, 7.18, 12.56], [2.2, 5.53, 12.89], [3.68, 5.01, 14.5], [0.73, 7.29, 14.65], [0.74, 6.78, 16.66], [3.7, 4.66, 17.0], [2.2, 5.11, 18.58], [0.74, 6.74, 18.92], [2.2, 7.25, 20.5], [2.2, 5.05, 20.82], [3.67, 5.57, 22.41], [2.2, 7.21, 22.72], [2.2, 3.88, 24.31], [3.67, 5.53, 24.63], [2.2, 6.05, 26.21], [0.73, 7.69, 26.53], [3.67, 4.36, 28.12], [2.2, 6.0, 28.45], [0.73, 10.28, 3.01], [2.2, 8.64, 3.36], [0.73, 8.12, 4.93], [0.73, 10.33, 5.25], [-0.73, 9.81, 6.83], [0.73, 8.17, 7.15], [0.73, 11.49, 8.74], [-0.73, 9.85, 9.06], [0.73, 9.33, 10.64], [2.2, 7.69, 10.96], [-0.73, 11.02, 12.56], [0.73, 9.38, 12.89], [2.19, 8.84, 14.5], [-0.73, 11.15, 14.64], [-0.7, 10.61, 16.66], [2.2, 8.47, 17.0], [0.74, 8.94, 18.58], [-0.73, 10.58, 18.93], [0.74, 11.09, 20.5], [0.74, 8.89, 20.82], [2.2, 9.41, 22.41], [0.74, 11.05, 22.72], [0.74, 7.73, 24.31], [2.2, 9.37, 24.63], [0.73, 9.89, 26.21], [-0.73, 11.53, 26.53], [2.2, 8.2, 28.12], [0.73, 9.85, 28.45], [-0.73, 14.13, 3.01], [0.73, 12.49, 3.36], [-0.73, 11.97, 4.93], [-0.73, 14.18, 5.25], [-2.2, 13.66, 6.83], [-0.73, 12.01, 7.15], [-0.74, 15.34, 8.74], [-2.2, 13.7, 9.06], [-0.74, 13.17, 10.64], [0.73, 11.54, 10.96], [-2.22, 14.86, 12.54], [-0.74, 13.22, 12.88], [0.73, 12.68, 14.49], [-2.22, 14.99, 14.64], [-2.21, 14.46, 16.66], [0.74, 12.27, 17.03], [-0.74, 12.78, 18.59], [-2.21, 14.43, 18.93], [-0.74, 14.94, 20.51], [-0.74, 12.74, 20.82], [0.74, 13.26, 22.41], [-0.74, 14.9, 22.73], [-0.73, 11.58, 24.31], [0.73, 13.22, 24.63], [-0.73, 13.74, 26.21], [-2.2, 15.38, 26.53], [0.73, 12.05, 28.12], [-0.73, 13.7, 28.45], [3.67, 10.28, 3.01], [5.14, 8.64, 3.36], [3.67, 8.12, 4.93], [3.67, 10.33, 5.25], [2.2, 9.81, 6.83], [3.67, 8.17, 7.15], [3.67, 11.49, 8.74], [2.2, 9.85, 9.06], [3.67, 9.33, 10.64], [5.14, 7.69, 10.95], [2.2, 11.02, 12.56], [3.65, 9.38, 12.86], [5.07, 8.81, 14.38], [2.2, 11.15, 14.64], [2.17, 10.61, 16.66], [5.07, 8.41, 17.09], [3.66, 8.94, 18.59], [2.2, 10.58, 18.93], [3.67, 11.1, 20.5], [3.67, 8.89, 20.82], [5.14, 9.41, 22.41], [3.67, 11.06, 22.72], [3.67, 7.73, 24.31], [5.14, 9.37, 24.63], [3.67, 9.9, 26.21], [2.2, 11.53, 26.53], [5.14, 8.2, 28.12], [3.67, 9.85, 28.45], [2.2, 14.13, 3.01], [3.67, 12.49, 3.36], [2.2, 11.97, 4.93], [2.2, 14.18, 5.25], [0.73, 13.66, 6.83], [2.2, 12.01, 7.15], [2.2, 15.34, 8.74], [0.73, 13.7, 9.06], [2.2, 13.17, 10.64], [3.67, 11.54, 10.96], [0.73, 14.86, 12.54], [2.2, 13.22, 12.88], [3.66, 12.7, 14.5], [0.74, 14.97, 14.64], [0.74, 14.34, 16.68], [3.64, 12.35, 17.0], [2.2, 12.78, 18.59], [0.74, 14.41, 18.93], [2.21, 14.94, 20.51], [2.2, 12.74, 20.82], [3.67, 13.26, 22.41], [2.2, 14.9, 22.73], [2.2, 11.58, 24.31], [3.67, 13.22, 24.63], [2.2, 13.74, 26.21], [0.73, 15.38, 26.53], [3.67, 12.05, 28.12], [2.2, 13.7, 28.45], [0.73, 1.41, 16.16]], "top_of_the_easiest_route_A": [[2.2, 0.92, 1.12], [-0.73, 3.06, 1.44], [-0.73, 2.7, 30.06], [2.2, 0.39, 30.19], [0.73, 4.76, 1.12], [-2.2, 6.9, 1.44], [-2.2, 6.55, 30.06], [0.73, 4.24, 30.19], [-0.73, 8.61, 1.12], [-3.67, 10.75, 1.44], [-3.67, 10.39, 30.06], [-0.73, 8.08, 30.19], [3.67, 4.76, 1.12], [0.73, 6.9, 1.44], [0.73, 6.55, 30.06], [3.67, 4.24, 30.19], [2.2, 8.61, 1.12], [-0.73, 10.75, 1.44], [-0.73, 10.39, 30.06], [2.2, 8.08, 30.19], [0.73, 12.45, 1.12], [-2.2, 14.59, 1.44], [-2.2, 14.24, 30.06], [0.73, 11.93, 30.19], [5.14, 8.61, 1.12], [2.2, 10.75, 1.44], [2.2, 10.39, 30.06], [5.14, 8.08, 30.19], [3.67, 12.45, 1.12], [0.73, 14.59, 1.44], [0.73, 14.24, 30.06], [3.67, 11.93, 30.19], [0.73, 2.6, 3.01], [2.2, 0.96, 3.36], [0.73, 0.45, 4.93], [0.73, 2.66, 5.24], [-0.74, 2.15, 6.83], [0.73, 0.51, 7.14], [0.73, 3.84, 8.73], [-0.74, 2.2, 9.04], [0.73, 1.71, 10.61], [2.22, 0.06, 10.93], [-0.74, 3.38, 12.55], [0.73, 1.78, 12.87], [2.2, 1.22, 14.49], [-0.74, 3.51, 14.66], [-0.67, 2.89, 16.68], [2.18, 0.7, 17.02], [0.74, 1.18, 18.58], [-0.72, 2.83, 18.93], [0.74, 3.36, 20.51], [0.74, 1.15, 20.83], [2.2, 1.68, 22.42], [0.74, 3.32, 22.73], [0.74, 0.01, 24.32], [2.2, 1.65, 24.63], [0.74, 2.18, 26.22], [-0.73, 3.82, 26.54], [2.2, 0.5, 28.12], [0.73, 2.15, 28.46], [-0.73, 6.45, 3.01], [0.73, 4.81, 3.36], [-0.73, 4.3, 4.93], [-0.73, 6.5, 5.24], [-2.2, 5.99, 6.83], [-0.74, 4.35, 7.15], [-0.73, 7.68, 8.74], [-2.2, 6.04, 9.05], [-0.73, 5.52, 10.64], [0.73, 3.89, 10.96], [-2.2, 7.21, 12.54], [-0.73, 5.57, 12.9], [0.73, 5.02, 14.52], [-2.24, 7.31, 14.65], [-2.2, 6.7, 16.66], [0.74, 4.61, 17.01], [-0.73, 5.05, 18.59], [-2.2, 6.68, 18.93], [-0.74, 7.2, 20.52], [-0.73, 5.0, 20.83], [0.74, 5.53, 22.41], [-0.73, 7.17, 22.73], [-0.73, 3.85, 24.32], [0.74, 5.5, 24.63], [-0.73, 6.03, 26.22], [-2.2, 7.67, 26.54], [0.74, 4.35, 28.12], [-0.73, 6.0, 28.46], [-2.2, 10.29, 3.01], [-0.73, 8.65, 3.36], [-2.2, 8.14, 4.93], [-2.2, 10.35, 5.24], [-3.67, 9.84, 6.83], [-2.2, 8.2, 7.15], [-2.2, 11.53, 8.73], [-3.67, 9.89, 9.04], [-2.2, 9.38, 10.64], [-0.73, 7.73, 10.96], [-3.67, 11.07, 12.55], [-2.22, 9.4, 12.86], [-0.76, 8.81, 14.51], [-3.67, 11.2, 14.66], [-3.74, 10.58, 16.68], [-0.76, 8.38, 17.04], [-2.23, 8.86, 18.61], [-3.68, 10.52, 18.93], [-2.21, 11.04, 20.52], [-2.21, 8.84, 20.83], [-0.74, 9.37, 22.42], [-2.2, 11.02, 22.73], [-2.2, 7.7, 24.32], [-0.73, 9.34, 24.63], [-2.2, 9.87, 26.22], [-3.67, 11.51, 26.54], [-0.73, 8.19, 28.12], [-2.2, 9.84, 28.46], [2.2, 6.45, 3.01], [3.67, 4.8, 3.36], [2.2, 4.3, 4.93], [2.2, 6.5, 5.24], [0.73, 5.99, 6.83], [2.2, 4.35, 7.15], [2.2, 7.68, 8.74], [0.73, 6.04, 9.05], [2.2, 5.52, 10.64], [3.67, 3.88, 10.96], [0.73, 7.2, 12.56], [2.2, 5.57, 12.9], [3.72, 4.99, 14.46], [0.74, 7.31, 14.67], [0.74, 6.74, 16.68], [3.64, 4.56, 17.07], [2.2, 5.05, 18.59], [0.74, 6.69, 18.94], [2.21, 7.2, 20.52], [2.2, 5.0, 20.83], [3.67, 5.53, 22.42], [2.2, 7.17, 22.73], [2.2, 3.85, 24.32], [3.67, 5.5, 24.63], [2.2, 6.03, 26.22], [0.74, 7.67, 26.54], [3.67, 4.35, 28.12], [2.2, 6.0, 28.46], [0.73, 10.29, 3.01], [2.2, 8.65, 3.36], [0.73, 8.14, 4.93], [0.73, 10.35, 5.25], [-0.73, 9.84, 6.83], [0.73, 8.2, 7.15], [0.73, 11.53, 8.74], [-0.73, 9.89, 9.06], [0.73, 9.37, 10.65], [2.2, 7.73, 10.96], [-0.73, 11.05, 12.56], [0.73, 9.39, 12.89], [2.23, 8.81, 14.51], [-1.01, 10.93, 14.66], [-0.91, 10.48, 16.82], [2.23, 8.38, 17.04], [0.74, 8.87, 18.61], [-0.75, 10.52, 18.97], [0.74, 11.05, 20.52], [0.74, 8.84, 20.83], [2.2, 9.37, 22.42], [0.74, 11.02, 22.74], [0.74, 7.7, 24.32], [2.2, 9.34, 24.63], [0.74, 9.87, 26.22], [-0.73, 11.51, 26.54], [2.2, 8.19, 28.12], [0.73, 9.84, 28.46], [-0.73, 14.14, 3.01], [0.73, 12.5, 3.36], [-0.73, 11.99, 4.93], [-0.73, 14.2, 5.24], [-2.2, 13.68, 6.83], [-0.73, 12.04, 7.15], [-0.74, 15.38, 8.72], [-2.2, 13.74, 9.05], [-0.74, 13.22, 10.63], [0.73, 11.58, 10.98], [-2.2, 14.9, 12.54], [-0.82, 13.32, 12.76], [0.74, 11.56, 15.24], [-2.16, 15.0, 14.65], [-2.2, 14.4, 16.66], [0.74, 12.26, 17.15], [-0.74, 12.74, 18.61], [-2.2, 14.37, 18.93], [-0.73, 14.89, 20.52], [-0.74, 12.69, 20.84], [0.74, 13.22, 22.42], [-0.73, 14.86, 22.73], [-0.73, 11.54, 24.32], [0.74, 13.19, 24.64], [-0.73, 13.72, 26.22], [-2.2, 15.36, 26.54], [0.73, 12.04, 28.12], [-0.73, 13.69, 28.46], [3.67, 10.29, 3.01], [5.14, 8.65, 3.36], [3.67, 8.14, 4.93], [3.67, 10.35, 5.24], [2.2, 9.84, 6.83], [3.67, 8.2, 7.15], [3.67, 11.53, 8.73], [2.2, 9.89, 9.06], [3.66, 9.38, 10.64], [5.12, 7.75, 10.93], [2.19, 11.05, 12.56], [3.68, 9.4, 12.86], [5.14, 8.91, 14.49], [2.48, 10.93, 14.66], [2.38, 10.48, 16.82], [5.16, 8.4, 17.02], [3.7, 8.86, 18.61], [2.22, 10.51, 18.97], [3.68, 11.04, 20.52], [3.68, 8.84, 20.83], [5.14, 9.37, 22.42], [3.67, 11.02, 22.74], [3.67, 7.7, 24.32], [5.14, 9.34, 24.63], [3.67, 9.87, 26.22], [2.2, 11.51, 26.54], [5.14, 8.19, 28.12], [3.67, 9.84, 28.46], [2.2, 14.14, 3.01], [3.67, 12.5, 3.36], [2.2, 11.99, 4.93], [2.2, 14.2, 5.24], [0.73, 13.68, 6.83], [2.2, 12.04, 7.15], [2.2, 15.38, 8.72], [0.73, 13.74, 9.05], [2.21, 13.22, 10.63], [3.67, 11.58, 10.96], [0.74, 15.02, 12.46], [2.28, 13.33, 12.76], [3.62, 12.68, 14.46], [0.73, 15.23, 14.65], [0.74, 14.37, 16.6], [3.7, 12.25, 17.07], [2.21, 12.74, 18.62], [0.74, 14.36, 18.92], [2.2, 14.89, 20.52], [2.2, 12.69, 20.84], [3.67, 13.22, 22.42], [2.2, 14.86, 22.73], [2.2, 11.54, 24.32], [3.67, 13.19, 24.63], [2.2, 13.72, 26.22], [0.74, 15.36, 26.54], [3.67, 12.04, 28.12], [2.2, 13.69, 28.46], [0.69, 13.4, 14.11]]}, "notes_on_the_results": {"doubts": ["For Cu as an interstitial, in the perfect crystal: its route in any direction passes a form with an atom on another element's site, and such routes weren't sought systematically."]}, "run_times": ["search for forms and paths on the learned potential PET-MAD (257 atoms): 9,292 s on 16 vCPUs (AMD EPYC).", "r²SCAN relaxations of forms, paths and saddles in the DFT code, 9 runs (257 atoms): 548 to 15,779 s each on 16 vCPUs (AMD EPYC, AMD EPYC 9755, Intel Xeon, Intel Xeon Platinum 8375C).", "search for forms and paths on the learned potential PET-MAD, 9 runs (129 to 257 atoms): 2 to 7,027 s each on 8 vCPUs (AMD EPYC, Intel Xeon).", "r²SCAN relaxations of forms, paths and saddles in the DFT code, in which at least one calculation stopped for want of memory: 6,507 s on 16 vCPUs (Intel Xeon 6975P-C).", "r²SCAN relaxations of forms, paths and saddles in the DFT code (257 atoms): 4,442 s on 32 vCPUs (Intel Xeon 6975P-C).", "r²SCAN single point, with a search for lower electronic states, in the DFT code, 8 runs (129 to 433 atoms): 50 to 128 s each on one H100.", "PBEsol stresses of the perfect crystal, for its lattice, in the DFT code (2 atoms): 7 s on 16 vCPUs (AMD EPYC).", "PBEsol single point, with a search for lower electronic states, in the DFT code, 5 runs (129 to 257 atoms): 27 to 62 s each on one H100.", "RPBE stresses of the perfect crystal, for its lattice, in the DFT code (2 atoms): 10 s on 16 vCPUs (AMD EPYC).", "RPBE single point, with a search for lower electronic states, in the DFT code, 5 runs (129 to 257 atoms): 25 to 53 s each on one H100.", "r²SCAN single point, with a search for lower electronic states, in the DFT code (256 atoms): 68 s on one H200.", "PBEsol single point, with a search for lower electronic states, in the DFT code (256 atoms): 47 s on one H200.", "RPBE single point, with a search for lower electronic states, in the DFT code (256 atoms): 43 s on one H200.", "r²SCAN relaxations of forms, paths and saddles in the DFT code, 3 runs (129 atoms): 853 to 2,140 s each on 8 vCPUs (AMD EPYC, Intel Xeon).", "r²SCAN single point, with a search for lower electronic states, in the DFT code, 4 runs (128 to 129 atoms): 491 to 740 s each on 16 vCPUs (AMD EPYC, Intel Xeon).", "PBEsol single point, with a search for lower electronic states, in the DFT code (128 atoms): 308 s on 16 vCPUs (AMD EPYC).", "RPBE single point, with a search for lower electronic states, in the DFT code (128 atoms): 261 s on 16 vCPUs (AMD EPYC).", "r²SCAN relaxation (129 atoms): 352 s on 8 vCPUs (Intel Xeon).", "r²SCAN relaxation (433 atoms): 31 s on one H100."]}